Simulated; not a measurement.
{"formula": "C30H24Cl6N4O8Zn2", "space_group": "P-1", "property": "orbital make-up of the electronic states", "method": {"name": "r²SCAN+rVV10, with Löwdin's projections of the states", "program": "our DFT code", "known_error": "In our tests on 61 crystals, our DFT code and VASP agreed within 0.05 eV on a centre and 1 point on a share nine times in ten, but another choice of orbitals often changes a share by 10 to 60% of itself, and typically moves a centre by 0.1 eV, or by 0.3 for an early metal's d and 0.7 for a metal's p."}, "notes": ["Our DFT code projects the states on free atoms' orbitals, made orthogonal by Löwdin's method, and our own script averages over energy, so counts and shares are approximate.", "A shell's centre is the mean energy of the middle 80% of its filled states, over all its element's atoms, and its marks are the means around their 10% and 90% points. Its count includes its share of the bonds, so a formally empty shell has one too.", "What a shell has below the lowest energy that is counted, as in the 2s bands of N, O and F, is left out, so its count can be short.", "In our tests against measurement (in arXiv:1505.05245 and arXiv:2007.11150), r²SCAN put the d states of Zn and Cd 1.6 to 3.2 eV too high.", "Energies are from the valence-band top, and states are counted down to −12 eV, or −17 for Zn 3d. A shell may have gaps between its marks, so its centre is a mean and needn't be a level. Weight in a distant band can pull a mark far out, and the centre too.", "The shares of the highest filled and the lowest empty state are means over any states that are degenerate with them. Those within 0.3 eV can differ, since a flatter band nearby can outweigh that state.", "The rest of the states lies in shells that aren't named, such as most elements' outer s, or in no orbital, as between the atoms. Most metals' empty p shells aren't projected on, so their neighbours' counts and shares take in part of that weight.", "The remaining notes are on the crystal's structure and ground state.", "The gap in r²SCAN+rVV10 is typically 20 to 30% too narrow, by our tests."], "structure": {"cell": {"a": 8.113, "b": 10.37, "c": 10.934, "alpha": 70.48, "beta": 78.1, "gamma": 72.79}, "sites": [["N", "2i", 0.1811, 0.3904, 0.0478], ["N", "2i", 0.2666, 0.7424, 0.5568], ["H", "2i", 0.0336, 0.2468, 0.0768], ["H", "2i", 0.0761, 0.9015, 0.4605], ["H", "2i", 0.1777, 0.4787, 0.1903], ["H", "2i", 0.0784, 0.3457, 0.9105], ["H", "2i", 0.2446, 0.2078, -0.0114], ["H", "2i", 0.2254, 0.089, 0.4195], ["H", "2i", 0.2259, 0.5429, 0.8704], ["H", "2i", 0.3218, 0.5424, 0.0029], ["H", "2i", 0.3522, 0.2331, 0.3938], ["H", "2i", 0.412, 0.4084, 0.9225], ["H", "2i", 0.3624, 0.9754, 0.1425], ["H", "2i", 0.4747, 0.595, 0.6422], ["Zn", "2i", 0.1183, 0.5978, 0.5945], ["C", "2i", 0.0663, 0.3231, 0.6227], ["C", "2i", 0.1298, 0.4018, 0.1677], ["C", "2i", 0.1306, 0.2915, 0.0038], ["C", "2i", 0.2165, 0.2381, 0.6978], ["C", "2i", 0.2014, 0.8778, 0.4938], ["C", "2i", 0.2402, 0.0942, 0.7621], ["C", "2i", 0.288, 0.9817, 0.4696], ["C", "2i", 0.2919, 0.4759, 0.9557], ["C", "2i", 0.3421, 0.3112, 0.6942], ["C", "2i", 0.3908, 0.0171, 0.8207], ["C", "2i", 0.4244, 0.7063, 0.5956], ["C", "2i", 0.4516, 0.9463, 0.5114], ["C", "2i", 0.4953, 0.227, 0.7519], ["C", "2i", 0.4803, 0.196, 0.4254], ["C", "2i", 0.5192, 0.0842, 0.8139], ["O", "2i", 0.0317, 0.3336, 0.2503], ["O", "2i", 0.0193, 0.5614, 0.3573], ["O", "2i", 0.0391, 0.2767, 0.5376], ["O", "2i", 0.3247, 0.4448, 0.64], ["Cl", "2i", 0.0788, 0.0104, 0.7757], ["Cl", "2i", 0.3433, 0.6906, 0.258], ["Cl", "2i", 0.4233, 0.8382, 0.9005]], "relaxed_in": "r²SCAN+rVV10", "starting_structure": "a measured one from the Crystallography Open Database"}, "values": {"filled_shells": {"N 2p": {"electrons_per_atom": 3.2, "centre_eV": -5.14, "lower_mark_eV": -9.0, "upper_mark_eV": -1.6}, "H 1s": {"electrons_per_atom": 0.7, "centre_eV": -6.31, "lower_mark_eV": -9.8, "upper_mark_eV": -3.6}, "Zn 3d": {"electrons_per_atom": 9.9, "centre_eV": -4.99, "lower_mark_eV": -6.5, "upper_mark_eV": -3.3}, "C 2p": {"electrons_per_atom": 2.6, "centre_eV": -5.75, "lower_mark_eV": -9.5, "upper_mark_eV": -1.7}, "O 2p": {"electrons_per_atom": 4.8, "centre_eV": -4.14, "lower_mark_eV": -8.2, "upper_mark_eV": -1.2}, "Cl 3p": {"electrons_per_atom": 5.1, "centre_eV": -3.74, "lower_mark_eV": -7.0, "upper_mark_eV": -1.9}}, "shares_within_0.3_eV_of_the_valence_band_top_percent": {"C 2p": 54, "O 2p": 28, "Cl 3p": 15, "Zn 3d": 1, "N 2p": 1, "the rest": 2}, "shares_within_0.3_eV_of_the_conduction_band_bottom_percent": {"C 2p": 70, "N 2p": 24, "Cl 3p": 1, "O 2p": 1, "the rest": 4}, "shares_of_the_highest_filled_state_percent": {"C 2p": 53, "O 2p": 28, "Cl 3p": 16, "Zn 3d": 1, "the rest": 2}, "shares_of_the_lowest_empty_state_percent": {"C 2p": 70, "N 2p": 25, "Cl 3p": 1, "O 2p": 1, "the rest": 4}}, "ground_state": {"method": "r²SCAN+rVV10", "program": "our DFT code", "energy_above_hull_meV_per_atom": 296, "magnetic_order": "none"}, "notes_on_the_results": {"notes": ["The remaining notes are on the crystal's structure and ground state.", "Its volume ends 7% smaller than in the measured structure from which it began. The calculation leaves out thermal and zero-point expansion."]}, "run_times": {"this_property": ["Our DFT code, r²SCAN+rVV10 single point with density of states (74 atoms, 36 k-points, 288-point k-mesh for the density of states): 5.4 min on 16 vCPUs (AMD EPYC)."]}}